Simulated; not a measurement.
{"formula": "C8H7BaNO5", "space_group": "P-1", "property": "one free layer's structure and bands, and the energy to peel it off the crystal", "method": {"name": "r²SCAN+rVV10, with HSE06 for the gap that is marked so", "program": "dft", "known_error": "In our tests its exfoliation energies lay within the wide scatter of measurements for three crystals and 35% under the one measurement for a fourth, the gaps of 11 monolayers were on average a fifth narrower than tunnelling spectra give on a substrate (which itself narrows them), and the ionisation energies of three dichalcogenides were within 0.15 eV of the usual values on a substrate, so that with the narrow gaps their affinities came out 0.4 to 0.6 eV too large, while wide-gap BN's ionisation energy was 1.5 eV too small. Those tests were all without HSE06."}, "notes": ["The layers touch through hydrogen atoms and may be held by hydrogen bonds, which hold none of the crystals in our tests.", "Here k is in the reciprocal vectors of the layer's cell.", "The layer's values leave out spin–orbit coupling.", "The shortest contact between the crystal's layers is O–H.", "The layer was relaxed with about 14 Å of vacuum between its images, keeping its symmetry, and wasn't tested for distortions or unstable vibrations. Its cell is converged to about 0.3% by its stress, with any steps made between relaxations in fixed cells.", "The space group and the ground state are the bulk crystal's, as are the sizes of the errors in the later notes, though their warnings about the method hold for the layer too.", "The remaining notes are on the crystal's structure and ground state.", "The gap in r²SCAN+rVV10 is typically 20 to 30% too narrow, by our tests."], "caution": "Some of these results are doubtful; see the notes after them.", "structure": {"free_layer": {"layer_group_in_its_standard_setting": "p-1", "cell": {"a": 7.911, "b": 8.281, "gamma": 101.12}, "columns": ["element", "x", "y", "height_Å"], "atoms": [["Ba", 0.1018, 0.7714, -0.241], ["Ba", 0.8982, 0.2286, 0.241], ["C", 0.2728, 0.561, -2.58], ["C", 0.2082, 0.3932, -2.386], ["C", 0.4444, 0.6252, -2.251], ["C", 0.3154, 0.2905, -1.916], ["C", 0.5508, 0.5227, -1.767], ["C", 0.2427, 0.1117, -1.671], ["C", 0.4869, 0.3551, -1.621], ["C", 0.7342, 0.5936, -1.393], ["C", 0.2658, 0.4064, 1.393], ["C", 0.5131, 0.6449, 1.621], ["C", 0.7573, 0.8883, 1.671], ["C", 0.4492, 0.4773, 1.767], ["C", 0.6846, 0.7095, 1.916], ["C", 0.5556, 0.3748, 2.251], ["C", 0.7919, 0.6068, 2.386], ["C", 0.7272, 0.439, 2.58], ["O", 0.3391, 0.0071, -1.742], ["O", 0.6903, 0.0432, -1.574], ["O", 0.7887, 0.7458, -1.518], ["O", 0.0845, 0.074, -1.376], ["O", 0.8281, 0.4968, -0.962], ["O", 0.1719, 0.5032, 0.962], ["O", 0.9155, 0.926, 1.376], ["O", 0.2113, 0.2542, 1.518], ["O", 0.3097, 0.9568, 1.574], ["O", 0.6609, 0.9929, 1.742], ["N", 0.1645, 0.6659, -2.991], ["N", 0.8355, 0.3341, 2.991], ["H", 0.0577, 0.6133, -3.496], ["H", 0.2238, 0.775, -3.374], ["H", 0.0748, 0.3417, -2.625], ["H", 0.4954, 0.7553, -2.385], ["H", 0.5652, 0.0295, -1.669], ["H", 0.7184, 0.9335, -1.641], ["H", 0.5698, 0.2753, -1.263], ["H", 0.4302, 0.7247, 1.263], ["H", 0.2816, 0.0665, 1.641], ["H", 0.4348, 0.9706, 1.669], ["H", 0.5046, 0.2447, 2.385], ["H", 0.9253, 0.6583, 2.625], ["H", 0.7762, 0.225, 3.374], ["H", 0.9423, 0.3867, 3.496]], "relaxed_in": "r²SCAN+rVV10"}, "bulk_crystal": {"cell": {"a": 7.531, "b": 7.895, "c": 8.303, "alpha": 79.67, "beta": 65.43, "gamma": 84.99}, "sites": [["Ba", "2i", 0.0456, 0.1001, 0.2136], ["C", "2i", 0.2032, 0.7262, 0.3374], ["C", "2i", 0.2418, 0.4801, 0.5582], ["C", "2i", 0.2542, 0.2337, 0.792], ["C", "2i", 0.2578, 0.5427, 0.3851], ["C", "2i", 0.2818, 0.3071, 0.6038], ["C", "2i", 0.3246, 0.435, 0.2552], ["C", "2i", 0.344, 0.1989, 0.4748], ["C", "2i", 0.3744, 0.2631, 0.2971], ["O", "2i", 0.1449, 0.8236, 0.4555], ["O", "2i", 0.1743, 0.6667, 0.9074], ["O", "2i", 0.2151, 0.0737, 0.8433], ["O", "2i", 0.2164, 0.778, 0.1795], ["O", "2i", 0.2681, 0.3279, 0.8927], ["N", "2i", 0.4387, 0.154, 0.1686], ["H", "2i", 0.21, 0.545, 0.9001], ["H", "2i", 0.1965, 0.5653, 0.6567], ["H", "2i", 0.1906, 0.6926, 1.0113], ["H", "2i", 0.3425, 0.4855, 0.1192], ["H", "2i", 0.3731, 0.0637, 0.5108], ["H", "2i", 0.4674, 0.94, 0.8125], ["H", "2i", 0.4987, 0.7835, 0.9594]], "relaxed_in": "r²SCAN+rVV10", "starting_structure": "a measured one from the Crystallography Open Database"}}, "values": {"exfoliation_energy_meV_per_Å2": 20.2, "exfoliation_energy_meV_per_atom": 30, "layer_band_gap_eV": 3.27, "layer_gap_is_direct": null, "layer_least_direct_gap_eV": 3.29, "layer_least_direct_gap_at": "k = (0, 0.5)", "layer_band_gap_hse06_eV": 4.06, "layer_ionisation_energy_eV": 5.62, "layer_electron_affinity_eV": 2.35, "layer_magnetic_order": "none", "layer_thickness_between_outermost_nuclei_Å": 6.99, "layer_strain_when_freed_percent": {"least": -0.9, "greatest": 0.6}, "layer_spacing_in_the_crystal_Å": 6.85, "shortest_contact_between_layers_Å": 2.03}, "ground_state": {"method": "r²SCAN+rVV10", "program": "dft", "energy_above_hull_meV_per_atom": 126, "magnetic_order": "none"}, "notes_on_the_results": {"notes": ["The layer's gap comes out indirect, with its valence top at k = (0.5, −0.5) and its conduction bottom at k = (0, 0.5), but by under 0.1 eV, too little for the method to settle.", "In HSE06, by the DFT code, at the same positions and without spin–orbit coupling, the layer's gap is 4.06 eV, direct or nearly so. The crystal's gap in HSE06 is 3.76 eV."]}, "run_times": {"this_property": ["r²SCAN+rVV10 single point, 11 runs (44 atoms): from 10 s to 17 s (both of those: 36 k-points) on 16 vCPUs (AMD EPYC), summing to 2.3 min.", "r²SCAN+rVV10 relaxation in a fixed cell, 7 runs (44 atoms): from 25 s (9 k-points, cell with vacuum, 9 steps) to 50 s (9 k-points, cell with vacuum, 12 steps) on 16 vCPUs (AMD EPYC), summing to 3.8 min.", "r²SCAN+rVV10 single point with band energies, 3 runs (44 atoms, 9 k-points, cell with vacuum): from 25 s (bands at 30 k-points) to 57 s (bands at 61 k-points) on 16 vCPUs (AMD EPYC), summing to 2.2 min.", "HSE06 single point with band energies, 2 runs (44 atoms): 29 s (3×3×3 k-mesh, bands at 3 k-points) and 41 s (4 k-points, bands at 2 k-points, cell with vacuum) on 32 vCPUs (AMD EPYC).", "Together these used 2.8 vCPU-hours."]}}